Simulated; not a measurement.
{"formula": "CuV2(P2O7)2", "space_group": "P2_1/c", "property": "band gap", "method": {"name": "HSE06, without phonons or spin–orbit coupling", "program": "dft", "known_error": "In our tests on 44 magnetic insulators of 3d metals, HSE06 missed the measured gap, mostly an edge of absorption, by 0.7 eV on average, and was usually too wide."}, "notes": ["The least direct gap is taken within one spin.", "HSE06 can hold up moments and open a false gap in a compound that is really a metal, as many with one d electron or a mixed valence are.", "Excitations within a partly filled d shell can absorb light far below this gap.", "Coordinates of k are in the reciprocal axes of the conventional cell.", "The remaining notes are on the crystal's structure and ground state.", "r²SCAN+U can choose the wrong magnetic order, or give one to a crystal that really has none."], "structure": {"cell": {"a": 6.604, "b": 5.197, "c": 16.88, "beta": 111.15}, "sites": [["Cu", "2a", 0, 0, 0], ["V", "4e", 0.21, 0.2491, 0.8836], ["P", "4e", 0.1164, 0.2523, 0.6697], ["P", "4e", 0.4532, 0.232, 0.5964], ["O", "4e", 0.0132, 0.5309, 0.8828], ["O", "4e", 0.0359, -0.0067, 0.1185], ["O", "4e", 0.1251, 0.2198, 0.258], ["O", "4e", 0.2584, 0.2023, 0.0145], ["O", "4e", 0.3595, 0.2261, 0.6717], ["O", "4e", 0.375, 0.5643, 0.3817], ["O", "4e", 0.465, 0.035, 0.4092]], "relaxed_in": "r²SCAN+U (U = 1 eV on V)", "starting_structure": "a guess, made by putting other elements into another crystal's structure, and relaxing or resizing it with learned potentials"}, "values": {"band_gap_eV": 2.55, "gap_type": "indirect, but nearly direct", "valence_top_at": "Γ", "conduction_bottom_at": "zone-boundary point k = (0.5, 0, 0)", "least_direct_gap_eV": 2.58, "least_direct_gap_at": "zone-boundary point k = (0.5, 0, 0)", "sizes_of_the_largest_moments_within_atomic_spheres_μB": {"V": 1.53, "Cu": 0.76}}, "ground_state": {"method": "r²SCAN+U", "program": "dft", "energy_above_hull_meV_per_atom": 0, "band_gap_eV": 0.55, "magnetic_order": "ferrimagnetic"}, "notes_on_the_results": {"notes": ["Both edges belong to the majority spin."]}, "run_times": {"this_property": ["HSE06 single point with band energies (42 atoms, 12 k-points, bands at 9 k-points, spin-polarised): 94 s on 16 vCPUs (AMD EPYC)."]}}